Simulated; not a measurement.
{"formula": "ZnS", "space_group": "P6_3mc", "property": "relaxed structure and ground state", "method": {"name": "PBE", "program": "VASP 6.6.1", "in_general": "The crystal is relaxed with density functional theory in VASP, a plane-wave PAW code, using PBE, a GGA functional, with spin. DFT starts from a learned potential's guess (PET-MAD or PET-OMat) where that lies near the starting structure, and from the starting structure too where the guess goes far. A few collinear magnetic orders are tried wherever a moment survives, and the relaxation keeps the starting symmetry unless such an order lowers it. All this is at 0 K, for perfectly ordered crystals, without zero-point energy, spin–orbit coupling, a Hubbard U or long-range dispersion forces. VASP gives the energies, forces and stresses, and our own optimiser moves the atoms and the cell, with the stress corrected for the finite cutoff."}, "values": {"volume_Å3_per_atom": 20.25, "density_g_per_cm3": 4.0, "formation_energy_eV_per_atom": -0.814, "band_gap_eV": 2.06, "least_direct_gap_eV": 2.06, "magnetic_order": "none"}, "structure": {"cell": {"a": 3.85, "c": 6.31}, "sites": [["Zn", "2b", "1/3", "2/3", 0], ["S", "2b", "1/3", "2/3", 0.3745]], "relaxed_in": "PBE", "starting_structure": "a measured one from the Crystallography Open Database", "before_relaxation": {"space_group": "P6_3mc", "cell": {"a": 3.823, "c": 6.261}, "sites": [["Zn", "2b", "1/3", "2/3", 0], ["S", "2b", "1/3", "2/3", 0.3748]]}}, "measured": ["Measured at an unlisted temperature: a = 3.823 Å and c = 6.261 Å (Kisi and Elcombe, Acta Crystallographica C, 1989; COD 1100044). The relaxed volume is 2.2% larger. In the measured cell, the relaxed fractional coordinates put every atom within 0.01 Å of its measured place."], "notes_on_the_results": {"notes": ["Relaxed ZnS: space group P6_3mc, 4 atoms in the primitive cell, 20.25 Å³ per atom, 4.00 g/cm³", "Neighbours: Zn has 4 S at 2.36 Å [ZnS₄ tetrahedron]. S has 4 Zn at 2.36 Å. The shortest Zn–Zn distance is 3.85 Å.", "Formation energy: −0.814 eV per atom, from hcp Zn (space group P6_3/mmc) and orthorhombic S₈ (space group Fddd).", "Magnetism: no moments survive from a start with parallel spins.", "Band gap (PBE): 2.06 eV, direct, at Γ."]}, "run_times": {"this_calculation": ["VASP, PBE single point, 2 runs (4 atoms): 9 s (75 k-points, spin-polarised, light settings) and 10 s (320 k-points) on 16 vCPUs (AMD EPYC).", "The learned potential PET-OMat, finite-difference Hessian to precondition DFT's relaxation (4 atoms): 9 s on 4 vCPUs (AMD EPYC).", "VASP, PBE relaxation (4 atoms, 75 k-points, 4 steps): 17 s on 16 vCPUs (AMD EPYC).", "VASP, PBE single point with band energies (4 atoms, 144 k-points, bands at 91 k-points): 27 s on 16 vCPUs (AMD EPYC).", "Together these used 17 vCPU-minutes."]}}